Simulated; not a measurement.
{"property": "core-level binding energies and their shifts (XPS)", "surface": "bare Si₀.₅Ge₀.₅(100), with buckled dimers (p(2×2))", "species": "AsH3 (arsine), after a reaction on the surface. It is split into AsH2 (bonded to the surface's Si) and H (bonded to the surface's Si). Within the adsorbate 1 As–H bond opened.", "structure_from": "r²SCAN+rVV10 in our DFT code relaxed it, after a search with a learned potential. That search was for the whole adsorbate and met this product on the way, so other products may lie lower, and the barrier to it wasn't calculated.", "series": ["Core levels of the products of the adsorption of the hydrides of Ge, As, Se and Br on bare Si₀.₅Ge₀.₅(100), with buckled dimers (p(2×2)), changing the element", "Core levels of the products of the adsorption of the hydrides of group 15 on bare Si₀.₅Ge₀.₅(100), with buckled dimers (p(2×2)), changing the element", "Core levels of the products of the adsorption of AsH3 on the bare (100) faces of group IV, changing the crystal", "Core levels of the products of the adsorption of AsH3 on Si₀.₅Ge₀.₅(100), changing how the surface is ended"], "slab": "The slab was cut from the bulk crystal, with 7 atomic layers and an H-capped back. The lowest 2 layers and their H are held. Here its cell has 28 Si, 28 Ge, 19 H and As in all, on 1.22 nm², which makes 0.82 of the added species per nm². The alloy is one random arrangement, with each layer half Ge and every dimer Si–Ge, whereas Ge gathers at a real face.", "definition": "A binding energy is the energy that takes one electron out of that atom's core shell, with the other electrons relaxed and the nuclei held, as in the main line of an X-ray photoelectron spectrum (XPS). It counts from the clean face's vacuum level, with the substrate's own lines held where they are on the clean face, as spectra are aligned in practice. A measured spectrum counts from the sample's Fermi level, and so lies several eV lower, so it's the distances between the lines here, the substrate's included, that compare with one. A shift is this line less the other, so that a positive one is a higher binding energy. Its initial-state part is the change in the depth of the shell's Kohn–Sham level without a hole, and its final-state part is the rest, which is negative where the hole is better screened. Satellites, multiplets and vibrations are left out.", "method": "Plane-wave PAW DFT in VASP 6.6.1, in r²SCAN, HSE06 and PBEsol, all on that one structure, with a cutoff of 450 eV, real-space projectors, Gaussian smearing of 0.05 eV, a shifted 2×2 mesh, and the Coulomb kernel cut off across the vacuum. The PAW files are Si_GW, Ge_d, H and As_GW. Each energy is the difference of two self-consistent total energies, with and without the hole (ΔSCF). The hole is spherical and has no spin, and the rest of the core is frozen. The runs have no spin. The electron leaves the slab. Our own classical correction turns the thin slab, with a hole in every cell, into a thick solid with one hole. It treats the hole as a charge in a layered dielectric (after Komsa and Pasquarello, Phys. Rev. Lett. 110, 095505, 2013), whose permittivity is the slab's own answer to a field in r²SCAN. With a hole the bands' fillings are held, with few or no empty bands, so VASP's warnings of too few bands and of their order are expected. The energy is minimised until a step gains under 3 meV, or for at most 16 steps (twice, if those still gain over 30), in PBEsol from the ground state's orbitals, and then in each other functional from the last one's. That aims at the state which grows out of the ground state, though where the hole pulls an empty level down, electrons can drift into it. Ge's 3d shell is in the valence, so a hole in its 3p shell stands in for one in 3d. HSE06 took one point of that mesh, plus r²SCAN's change from there to the whole mesh. Charges are Bader's, from critic2, and count the hole's own. They're only a rough guide to a shift, since a hole makes its atom's basin swell, and the border between two atoms of one element moves easily. So a species' gain of Bader electrons overstates what the hole draws from the slab, most of all where its atom is bonded to the surface. A bond here is a distance within about 0.4 Å of the sum of two covalent radii.", "scale": "The calculation gives only differences, so each functional is made to match one measured line of each element, which no shift depends on: As 3d5/2 at 41.7 eV from the Fermi level in arsenic (as given by the X-Ray Data Booklet), with HSE06 made to match r²SCAN on AsH3 gas instead; Si 2p3/2 at 107.1 eV in SiH4 gas (our estimate from the 107.3 eV that Ozaki et al., 2016 give for Si 2p, which we take for the doublet's centre); Ge 3d5/2 at 36.85 eV in GeH4 gas (our estimate from the unresolved doublet's 36.9 eV in Perry and Jolly, 1973, on a later calibration). ", "known_errors": "Our lab check was on bare and ended faces of Si, Ge, diamond and SiC, small organic molecules on Si and Ge, and bare III–V faces. r²SCAN missed 31 measured shifts between two lines of one element in one sample by 0.12 eV on average, or 25% of their mean size (HSE06 by 0.12 eV and PBEsol by 0.14 eV), and by 0.6 at most, and had the right sign in 24 of the 25 of 0.2 eV or more. It missed 6 distances between lines of unlike elements by 0.17 eV on average, or 0.06% (HSE06 by 0.16 eV and PBEsol by 0.24 eV), and by 0.3 at most. In a change of those from one species or surface to another it missed by 0.23 eV, or 25% of the changes' mean size. That met our own marks. It had no case like this one, with such a species on this sort of substrate, so these values' errors may be larger. The scale of As is set in a metallic crystal, and carries over to other materials less well. On such scales r²SCAN's binding energies of gases were off from measurements by -0.1 to +0.1 eV for Sn, -1.2 to -0.3 eV for Ti, -1.1 to -0.3 eV for Cr, +0.3 to +0.4 eV for Fe and +0.2 to +0.9 eV for Co (at most 0.3%), and no other element was tested. A distance between such a line and another element's has that error too, and shifts between like compounds should be surer. On the molecules by which we chose the PAW files, r²SCAN's shifts differed on average from those of all-electron PySCF, whose whole core relaxes, by 0.07 eV for As (3%; 3 molecules; 0.03 eV in the final-state part alone), 0.18 eV for Si (7%; 6 molecules; 0.11 eV in the final-state part alone) and 0.04 eV for Ge (1%; 5 molecules; 0.10 eV in the final-state part alone). In tests on a few insulators and semiconductors, a line moved by 0.03 eV on average and 0.16 at most with the holes twice as far apart, at the same coverage (21 holes, in PBEsol); by 0.03 eV on average and 0.10 at most with a thicker slab (9 holes, in PBEsol); by 0.01 eV on average and 0.08 at most with a finer k-mesh (15 holes, in PBEsol); by 0.03 eV on average and 0.13 at most with a cutoff of 600 eV and exact projectors (9 holes, in r²SCAN). Between our thin slabs of one compound, the distance of the substrate's own lines from each other varies by up to about 0.4 eV (0.7 in SrTiO₃). No shift of a surface species from a free molecule was checked against measurements, and such a one also has the error of the face's vacuum level. The lines are for this coverage, and include the field of the species in the other cells. In three PBEsol tests outside metals, a quarter of the coverage moved a line by 0.14 to 0.37 eV, or 14 to 27% of the species' change to the vacuum level. A line also depends on its structure: bonds 0.02 Å shorter moved one molecule's Hf 4f by 0.22 eV.", "substrate": {"about": "Its own lines are of a hole on one atom near the clean slab's middle, which is only 4 Å under its outermost atoms, moved by their initial-state shifts to the mean of that element's atoms there.", "binding_energy_eV": {"Si 2p3/2": {"r²SCAN": 104.21, "HSE06": 104.23, "PBEsol": 104.29}, "Ge 3d5/2": {"r²SCAN": 33.92, "HSE06": 33.94, "PBEsol": 33.93}}, "standard_deviation_of_those_atoms'_levels_in_r²SCAN_eV": {"Si": 0.13, "Ge": 0.08}, "electronic_permittivity_in_the_slab's_middle_in_r²SCAN": 13.8, "change_of_the_vacuum_level_from_the_clean_face's_in_r²SCAN_eV": 0.02}, "lines": [{"line": "As 3d5/2", "atom": "As1", "which_is": "As in AsH2, bonded to 2 H, and to Si of the surface", "atoms_like_it_with_itself": 1, "bond_lengths_ang": {"H": [1.52, 1.52], "surface Si": [2.39]}, "height_over_the_clean_face's_outermost_heavy_atom_ang": 1.7, "binding_energy_eV": {"r²SCAN": 46.26, "HSE06": 46.24, "PBEsol": 46.2}, "shifts": [{"from": "free AsH3's As bonded to 3 H", "eV": {"r²SCAN": -2.69, "HSE06": -2.71, "PBEsol": -2.7}, "initial-state_part_in_r²SCAN_eV": 0.1, "final-state_part_in_r²SCAN_eV": -2.79}], "in_r²SCAN": {"bader_charge_without_and_with_the_hole_e": [0.15, 0.02], "species'_gain_of_bader_electrons_with_the_hole": 0.57, "correction_for_the_hole's_images_already_included_eV": 2.51}}, {"line": "Si 2p3/2", "atom": "Si2", "which_is": "surface Si bonded to Si and 2 Ge, and to As of the species", "atoms_like_it_with_itself": 1, "bond_lengths_ang": {"Si": [2.37], "Ge": [2.4, 2.53], "species As": [2.39]}, "height_over_the_clean_face's_outermost_heavy_atom_ang": -0.4, "binding_energy_eV": {"r²SCAN": 104.09, "HSE06": 104.11, "PBEsol": 104.2}, "shifts": [{"from": "the substrate's own line", "eV": {"r²SCAN": -0.12, "HSE06": -0.11, "PBEsol": -0.09}, "initial-state_part_in_r²SCAN_eV": -0.16, "final-state_part_in_r²SCAN_eV": 0.04}], "in_r²SCAN": {"bader_charge_without_and_with_the_hole_e": [0.41, -0.68], "correction_for_the_hole's_images_already_included_eV": 2.31}}, {"line": "Si 2p3/2", "atom": "Si3", "which_is": "surface Si bonded to H, Si and 2 Ge", "atoms_like_it_with_itself": 1, "bond_lengths_ang": {"H": [1.49], "Si": [2.35], "Ge": [2.4, 2.44]}, "height_over_the_clean_face's_outermost_heavy_atom_ang": -0.5, "binding_energy_eV": {"r²SCAN": 104.34, "HSE06": 104.39, "PBEsol": 104.37}, "shifts": [{"from": "the substrate's own line", "eV": {"r²SCAN": 0.13, "HSE06": 0.17, "PBEsol": 0.08}, "initial-state_part_in_r²SCAN_eV": -0.05, "final-state_part_in_r²SCAN_eV": 0.18}], "in_r²SCAN": {"bader_charge_without_and_with_the_hole_e": [0.76, -0.29], "correction_for_the_hole's_images_already_included_eV": 2.23}}], "agreement_of_the_functionals": {"shifts_whose_sign_they_agree_on": 1, "shifts_whose_sign_they_disagree_on": 0, "other_shifts_within_0.1_eV_of_zero_in_one_or_more": 2, "their_mean_span": "0.05 eV, or 5% of the shifts' mean size"}, "clean_face's_top_atoms'_binding_energies_in_r²SCAN_eV": ["Si bonded to 3 Ge, 0.9 Å deep: 104.36", "Si bonded to Si and 2 Ge, 0.9 Å deep: 104.31", "Si bonded to 2 Si and Ge, 0.9 Å deep: 104.28", "Si bonded to Si and 3 Ge, 1.6 Å deep: 104.17"], "structure": {"about": "In Å, with z along the outward normal. The atoms with lines are numbered, and the rest of the species and the slab's nearest atoms follow.", "cell_ang": [[11.067, 0.0, 0.0], [0.0, 11.067, 0.0], [0.0, 0.0, 22.0]], "atoms": ["As1 0.00 0.00 0.00", "Si2 0.92 -0.63 -2.11", "Si3 -0.15 -5.31 -2.21", "H 1.22 0.84 0.35", "H -0.73 1.21 -0.57", "H -0.04 -5.56 -0.75", "Si -1.21 -7.05 -3.39", "Si 1.78 1.19 -3.37", "Ge -0.98 -1.46 -3.33", "Ge 1.69 -4.16 -3.24", "Ge -1.83 -3.56 -2.53", "Ge 2.63 -2.43 -1.65", "Ge -2.85 -7.94 -1.78", "Ge 3.43 2.18 -1.80", "Si 2.99 -0.13 -4.88", "Ge 0.28 -2.99 -4.87", "Si -2.45 -5.75 -4.92"]}, "run_times": ["the ground state of a slab in VASP, in PBEsol and then r²SCAN, with its answer to a field (76 atoms): 874 s on 16 vCPUs (Intel Xeon).", "the ground state of a slab in VASP, in PBEsol and then r²SCAN and then HSE06 (76 atoms): 874 s on 16 vCPUs (Intel Xeon).", "a core hole of a slab in VASP, in PBEsol and then r²SCAN, 3 runs (76 atoms): 313 to 372 s each on 16 vCPUs (AMD EPYC, Intel Xeon).", "a core hole of a slab in VASP, in PBEsol and then r²SCAN and then HSE06, 3 runs (76 atoms): 771 to 1,152 s each on 16 vCPUs (AMD EPYC)."]}